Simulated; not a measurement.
{"formula": "Ag2CdSiSeS3", "space_group": "Cm", "property": "Raman spectrum", "method": {"name": "harmonic modes at Γ, from force constants, Born charges and Raman tensors by perturbation theory in r²SCAN, with Placzek's formula for a powder's areas at 532 nm and 300 K, off resonance", "program": "The DFT code, with our own scripts for the modes, their symmetries and their areas", "known_error": "In our tests on 40 insulators, half of 110 measured Raman lines were met within 1.4%, and nine in ten within 7%; the line of largest area was the one that is measured strongest in 8 of 10 crystals (whose spectra we took from memory), and no efficiency was set against a measured one."}, "notes": ["Strongest means of largest area. Widths aren't calculated, and a narrow line may stand taller.", "Only a few kinds of bond are examined in naming a mode's motion, so it may also stretch others.", "The remaining notes are on the crystal's structure and ground state.", "r²SCAN puts Cu's and Ag's filled d levels too high, so such a compound's gap is typically 0.6 to 1.1 eV too narrow, and can close."], "caution": "Some of these results are doubtful; see the notes after them.", "structure": {"cell": {"a": 8.005, "b": 7.876, "c": 7.055, "beta": 124.02}, "sites": [["Ag", "4b", 0, 0.2284, 0], ["Cd", "2a", 0.4811, 0, 0.4862], ["Si", "2a", 0.9773, 0, 0.4823], ["Se", "2a", 0.321, 0, 0.7285], ["S", "2a", 0.8676, 0, 0.6972], ["S", "4b", 0.3756, 0.2827, 0.2621]], "relaxed_in": "r²SCAN", "starting_structure": "a calculated one from the Open Quantum Materials Database"}, "values": {"lines_allowed_by_symmetry": 21, "strongest_line_cm-1": 337, "strongest_line_percent_of_area": 20, "strongest_line_efficiency_1e-9_per_cm_per_sr": 750, "total_efficiency_1e-9_per_cm_per_sr": 3700, "lines": [{"frequency_cm-1": 34, "symmetry": "A′", "area_percent_of_strongest": null, "kinetic_energy_and_motion": "Ag 51%, Cd 31%"}, {"frequency_cm-1": 34, "symmetry": "A″", "area_percent_of_strongest": null, "kinetic_energy_and_motion": "Cd 43%, Ag 41%"}, {"frequency_cm-1": 50, "symmetry": "A″", "area_percent_of_strongest": 8, "kinetic_energy_and_motion": "Ag 87%"}, {"frequency_cm-1": 60, "symmetry": "A′", "area_percent_of_strongest": 29, "kinetic_energy_and_motion": "Ag 83%"}, {"frequency_cm-1": 65, "symmetry": "A″", "area_percent_of_strongest": 20, "kinetic_energy_and_motion": "Ag 89%"}, {"frequency_cm-1": 78, "symmetry": "A′", "area_percent_of_strongest": 18, "kinetic_energy_and_motion": "Cd 69%, Ag 16%"}, {"frequency_cm-1": 128, "symmetry": "A′", "area_percent_of_strongest": 28, "kinetic_energy_and_motion": "Se 43%, Ag 35%"}, {"frequency_cm-1": 131, "symmetry": "A″", "area_percent_of_strongest": 39, "kinetic_energy_and_motion": "Se 49%, Ag 24%"}, {"frequency_cm-1": 154, "symmetry": "A′", "area_percent_of_strongest": 16, "kinetic_energy_and_motion": "Cd 28%, S 27%, Se 19%"}, {"frequency_cm-1": 184, "symmetry": "A″", "area_percent_of_strongest": 8, "kinetic_energy_and_motion": "S 44%, Se 29%"}, {"frequency_cm-1": 189, "symmetry": "A′", "area_percent_of_strongest": 26, "kinetic_energy_and_motion": "Se 48%, S 27%"}, {"frequency_cm-1": 227, "symmetry": "A″", "area_percent_of_strongest": 14, "kinetic_energy_and_motion": "S 87%"}, {"frequency_cm-1": 235, "symmetry": "A′", "area_percent_of_strongest": 82, "kinetic_energy_and_motion": "S 74%, Se 16%"}, {"frequency_cm-1": 248, "symmetry": "A″", "area_percent_of_strongest": 16, "kinetic_energy_and_motion": "S 85%"}, {"frequency_cm-1": 267, "symmetry": "A′", "area_percent_of_strongest": 9, "kinetic_energy_and_motion": "S 83%"}, {"frequency_cm-1": 269, "symmetry": "A″", "area_percent_of_strongest": 15, "kinetic_energy_and_motion": "S 90%"}, {"frequency_cm-1": 280, "symmetry": "A′", "area_percent_of_strongest": 57, "kinetic_energy_and_motion": "S 90%"}, {"frequency_cm-1": 337, "symmetry": "A′", "area_percent_of_strongest": 100, "kinetic_energy_and_motion": "S 62%, Si 25%"}, {"frequency_cm-1": 435, "symmetry": "A′", "area_percent_of_strongest": 8, "kinetic_energy_and_motion": "Si 57%, S 41%; stretches Si–S"}, {"frequency_cm-1": 471, "symmetry": "A″", "area_percent_of_strongest": "<1", "kinetic_energy_and_motion": "Si 62%, S 38%; stretches Si–S"}, {"frequency_cm-1": 499, "symmetry": "A′", "area_percent_of_strongest": "<1", "kinetic_energy_and_motion": "Si 64%, S 36%; stretches Si–S"}], "optical_modes_by_where_symmetry_allows_them": {"Raman and infrared": "12A′ + 9A″"}, "mean_electronic_permittivity": 6.16}, "ground_state": {"method": "r²SCAN", "program": "dft", "energy_above_hull_meV_per_atom": 25, "magnetic_order": "none"}, "notes_on_the_results": {"notes": ["Its lines under 50 cm⁻¹ aren't counted among the strongest, in the shares or in the efficiencies. They lie close to the laser's own line, and their areas go nearly as the inverse square of an unsure frequency. As calculated, and in percent of the strongest line above 50 cm⁻¹, those areas are 11 at 34 and 17 at 34 cm⁻¹.", "The line at 235 cm⁻¹ is 82% as strong as the strongest, so a small error could make them change places.", "In the vibration at 337 cm⁻¹, with the largest move of an atom taken as 0.1 Å, the first-order changes of length include +0.03 to +0.05 Å for Si–S (2.14 Å long), +0.14 Å for Si–Se (2.29 Å long), −0.05 to −0.02 Å for Ag–S (2.53 to 2.55 Å long), −0.06 to 0.00 Å for Cd–S (2.58 Å long) and −0.02 Å for Ag–Se (2.69 Å long).", "For the three strongest lines above 50 cm⁻¹, the sites with at least 15% of the kinetic energy are: S2 (45%), Si (25%) and S1 (17%) in the A′ line at 337 cm⁻¹; S2 (70%) and Se (16%) in the A′ line at 235 cm⁻¹; S2 (76%) in the A′ line at 280 cm⁻¹. An element's sites are numbered in the structure's order.", "With a least direct gap of only 1.37 eV in r²SCAN, the Raman strengths are rough, and in our test a gap of 1.2 eV gave ZnO the wrong strongest line. They grow fast as a gap narrows, so any error in the gap shows in them, and a laser of 2.33 eV that is near the real gap, or above it, gives other strengths, by resonance.", "Polar modes are given at their transverse frequencies, with only the Raman area that is scattered within about 15 cm⁻¹ of those. Their longitudinal and oblique waves scatter at other frequencies, up to 525 cm⁻¹, and are left out of the lines, the total and the shares.", "A separate calculation of its harmonic spectrum, by frozen waves, found no imaginary mode at its own wavevectors."]}, "run_times": {"this_property": ["r²SCAN DFPT Γ-point phonons, permittivity and Born charges with their ground state (8 atoms, 128 k-points, further k-points of its own for the field's response): 75 s on 16 vCPUs (AMD EPYC).", "r²SCAN DFPT Raman tensors and χ⁽²⁾ with their ground state (8 atoms, 4×4×4 k-mesh, 567-point k-mesh for the density and further k-points of its own for the field's response): 5.0 min on 16 vCPUs (AMD EPYC).", "Together these used 99 vCPU-minutes."]}}